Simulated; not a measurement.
{"formula": "Li2NpGeSe4", "space_group": "P2/m", "property": "effective masses", "method": {"name": "r²SCAN without spin–orbit coupling or phonons, as the bare bands' conductivity masses, averaged over each edge's carriers at 300 K", "program": "The DFT code and BoltzTraP2 26.3.1", "known_error": "We have no test on magnets or on bands as narrow as its electrons', whose masses depend strongly on the functional, and whose real carriers often hop as small polarons."}, "notes": ["A carrier's mass is the harmonic mean over directions.", "The distance to the next band is the least at one k-point, among the states within 0.1 eV of the edge.", "The moments are held in their order, which a real crystal may have lost at 300 K. Another order, even of nearly the same energy, can halve or double a heavy mass.", "In reality an actinide's 5f bands are much changed by spin–orbit coupling and by correlation, which are left out, so the figures for any edge that is made of them are only a rough guide.", "The remaining notes are on the crystal's structure and ground state.", "A partly filled 5f shell has several states in r²SCAN, and a calculation can end in one that is up to 0.1 eV per atom above the lowest, with another gap and another ranking of the magnetic orders.", "The ground state's moments on neptunium are the spins alone, without the orbital moments that spin–orbit coupling brings. The real moments on neptunium, and their order, may be quite different, or they may vanish.", "r²SCAN puts the filled 5f levels of neptunium too high and the empty ones too low, so the real gap may be much wider than r²SCAN's.", "r²SCAN can choose the wrong magnetic order, or give one to a crystal that really has none."], "caution": "Some of these results are doubtful; see the notes after them.", "values": {"electron_mass_mₑ": 7.2, "electron_masses_by_direction_mₑ": {"along b": 3.1, "along [10−1]": 15, "along [101]": 43}, "electron_density_of_states_mass_mₑ": 11, "effective_density_of_conduction_states_at_300_K_per_cm3": 8.5e+20, "distance_to_the_next_conduction_band_of_its_spin_eV": 0.0, "hole_mass_mₑ": 0.62, "hole_masses_by_direction_mₑ": {"at 4° from the normal to the ab plane": 0.5, "along b": 0.51, "at 4° from a": 1.1}, "hole_density_of_states_mass_mₑ": 1.8, "effective_density_of_valence_states_at_300_K_per_cm3": 6e+19, "distance_to_the_next_valence_band_of_its_spin_eV": 0.0}, "structure": {"cell": {"a": 6.762, "b": 4.062, "c": 7.056, "beta": 109.64}, "sites": [["Li", "1a", 0, 0, 0], ["Li", "1f", 0, 0.5, 0.5], ["Np", "1e", 0.5, 0.5, 0], ["Ge", "1g", 0.5, 0, 0.5], ["Se", "2m", 0.2496, 0, 0.748], ["Se", "2n", 0.2562, 0.5, 0.2481]], "relaxed_in": "r²SCAN", "starting_structure": "a calculated one from the Alexandria database"}, "ground_state": {"method": "r²SCAN", "program": "dft", "energy_above_hull_meV_per_atom": 69, "magnetic_order": "antiferromagnetic"}, "notes_on_the_results": {"notes": ["The gap of these bands, 0.47 eV, is well under HSE06's, 0.99, so their edges may be other states than the real ones, or have other shapes.", "The magnetic cell is twice as large as the crystal's primitive cell. That folds the bands, so the next band can be the same one, brought from another wavevector."]}, "run_times": {"this_property": ["r²SCAN single point with band energies, 7 runs (16 atoms, 112 k-points, spin-polarised): from 63 s (bands at 1 k-point) to 6.2 min (bands at 259 k-points) on 16 vCPUs, summing to 23 min.", "BoltzTraP2, band interpolation and Boltzmann transport (16 atoms, 10 bands, 821 irreducible k-points): 27 s on 4 vCPUs (AMD EPYC).", "Together these used 6.2 vCPU-hours."]}}